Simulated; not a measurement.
{"formula": "TiRuB", "space_group": "Pbam", "property": "relaxed structure and formation energy", "method": {"name": "r²SCAN", "program": "dft", "known_error": "On alloys and other crystals with few anions or none in our tests, it missed measured formation enthalpies by 0.05 eV per atom and volumes by 1.5% on average. Its competing phases and elements may have used any of our builds. Put on one zero, their energies agreed within 0.13 meV per atom in nine of ten, but about one magnetic run in fifty ended in another state."}, "notes": ["A learned potential took the relaxation's first steps, and DFT finished it. No distortion of lower symmetry was looked for, except any that an order of spins or orbitals brings, so the crystal may be unstable against one.", "The hull is built from a list of measured and predicted phases of these elements, in the same method. Most of those were relaxed by a learned potential and then loosely by DFT, which in a few left the potential's cell as it was.", "In our tests the cohesive energies of 22 transition metals missed by 0.4 eV per atom on average, and a compound carries its elements' errors in proportion.", "The states at the Fermi level are averaged over about 0.1 eV.", "A label such as Ti1 counts that element's sites, in the structure's order.", "Our list of phases has no other structure of this formula, so none was compared."], "structure": {"cell": {"a": 8.807, "b": 15.309, "c": 3.054}, "sites": [["Ti", "4g", 0.012, 0.0976, 0], ["Ti", "4g", 0.181, 0.7076, 0], ["Ti", "4g", 0.1914, 0.4928, 0], ["Ru", "4h", 0.0224, 0.5957, 0.5], ["Ru", "4h", 0.0696, 0.231, 0.5], ["Ru", "4h", 0.2181, 0.8604, 0.5], ["B", "4g", 0.108, 0.3318, 0], ["B", "4h", 0.1034, 0.9967, 0.5], ["B", "4h", 0.2131, 0.0996, 0.5]], "relaxed_in": "r²SCAN", "before_relaxation": {"source": "a guess, made by putting other elements into another crystal's structure, and relaxing or resizing it with learned potentials", "space_group": "Pbam", "cell": {"a": 8.816, "b": 15.323, "c": 3.071}, "sites": [["Ti", "4g", 0.0118, 0.0968, 0], ["Ti", "4g", 0.1838, 0.7075, 0], ["Ti", "4g", 0.1931, 0.4931, 0], ["Ru", "4h", 0.0244, 0.5956, 0.5], ["Ru", "4h", 0.0655, 0.2316, 0.5], ["Ru", "4h", 0.2202, 0.8594, 0.5], ["B", "4g", 0.1061, 0.3322, 0], ["B", "4h", 0.1027, 0.9972, 0.5], ["B", "4h", 0.2108, 0.0986, 0.5]]}}, "values": {"formation_energy_eV_per_atom": -0.841, "energy_above_hull_meV_per_atom": 9, "cohesive_energy_eV_per_atom": 6.56, "band_gap_eV": 0.0, "states_at_fermi_level_per_eV_per_atom": 0.28, "unenhanced_sommerfeld_coefficient_mJ_per_K2_per_mol_of_atoms": 0.66, "density_g_per_cm3": 7.73, "volume_Å3_per_atom": 11.44, "magnetic_order": "none", "dimensions_of_bonding": 3, "is_polar": false, "nearest_neighbours_Å": {"B–B": 1.82, "Ru–B": 2.2, "Ti–B": 2.32}, "neighbours": {"Ti1": "6 B (2 at 2.32, 2 at 2.33 and 2 at 2.34 Å), 4 Ru (2 at 2.60 and 2 at 2.62 Å) and 7 Ti at 2.99 to 3.43 Å", "Ti2": "4 B (2 at 2.44, 1 at 2.62 and 1 at 2.66 Å), 8 Ru at 2.69 to 2.84 Å and 5 Ti at 3.05 to 3.43 Å", "Ti3": "5 B (2 at 2.37, 2 at 2.39 and 1 at 2.57 Å), 6 Ru (2 at 2.65, 2 at 2.66 and 2 at 2.78 Å) and 6 Ti at 3.05 to 3.38 Å", "Ru1, Ru2 and Ru3": "3 B at 2.20 to 2.38 Å, 6 Ti at 2.60 to 2.84 Å and 5 Ru at 2.72 to 3.05 Å", "B1": "6 Ru (2 at 2.20 and 4 at 2.21 Å) and 3 Ti (1 at 2.57, 1 at 2.62 and 1 at 2.66 Å)", "B2": "2 B at 1.82 and 1.85 Å (118° apart), 6 Ti (2 at 2.32, 2 at 2.33 and 2 at 2.37 Å) and 1 Ru at 2.32 Å", "B3": "1 B at 1.85 Å, 2 Ru at 2.33 and 2.38 Å and 6 Ti (2 at 2.34, 2 at 2.39 and 2 at 2.44 Å)"}, "lowest_mixture_of_other_formulas": [{"formula": "Ti11Ru18B8", "space_group": "P4/mbm", "share_of_atoms": 0.561, "formation_energy_eV_per_atom": -0.702, "structure_is_by_analogy": true}, {"formula": "TiB2", "space_group": "P6/mmm", "share_of_atoms": 0.318, "formation_energy_eV_per_atom": -1.115, "structure_is_from": "the Materials Project"}, {"formula": "TiRu", "space_group": "Pm-3m", "share_of_atoms": 0.121, "formation_energy_eV_per_atom": -0.839, "structure_is_from": "the Materials Project"}], "energy_above_that_mixture_meV_per_atom": 9}, "notes_on_the_results": {"notes": ["The formation energy is relative to ω-Ti (lower in r²SCAN than its usual form), hcp Ru and α-rhombohedral B.", "The relaxed crystal is itself among the listed phases, one built by analogy with a form of TaRuB.", "No lower state came from starting with parallel spins."]}, "run_times": {"relaxation_and_ground_state": ["The learned potential PET-MAD, first guess at the structure, which DFT may not use (36 atoms): 14 s on 4 vCPUs (AMD EPYC).", "r²SCAN single point (36 atoms, 24 k-points, spin-polarised): 54 s on 4 vCPUs (Intel Xeon).", "r²SCAN single point, 4 runs (36 atoms): from 20 s (96 k-points, light settings) to 46 s (240 k-points) on 16 vCPUs (Intel Xeon), summing to 2.2 min.", "r²SCAN relaxation (36 atoms, 96 k-points, 6 steps): 64 s on 16 vCPUs (Intel Xeon).", "r²SCAN single point with band energies (36 atoms, 108 k-points, bands at 142 k-points): 50 s on 16 vCPUs (Intel Xeon).", "Together these used 71 vCPU-minutes."]}}